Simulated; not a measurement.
{"formula": "YAm5N6", "space_group": "C2/m", "property": "electric field gradients and quadrupole couplings", "method": {"name": "r²SCAN", "program": "dft", "known_error": "In our tests on 74 crystals, none a known magnet or with a U, 83 quadrupole couplings lay typically 10% from the measured ones, but small ones can be far off, and in four salts with nearly degenerate d orbitals Fe's Mössbauer splittings were mostly 1.6 to 3 times too large."}, "notes": ["The gradients are for atoms at rest. Vzz is the tensor's principal value of largest size. A coupling is the size of eQVzz/h, for the isotope's tabulated quadrupole moment Q (Stone, IAEA, INDC(NDS)-0833, 2021). A site's number counts its element's sites in the structure's order.", "Spin–orbit coupling is left out, which can move the gradients at and beside Am. In our tests it moved some heavy elements' by next to nothing, and Bi's in Bi₂Se₃ by over half.", "The gradients are those of the magnetic state, whose order, uneven filling of the orbitals or slight distortion can give a site a gradient or an asymmetry that the structure's symmetry forbids. Where it makes a site's atoms differ, the largest is given. An NQR line leaves out the hyperfine field of that order, which would split it.", "The remaining notes are on the crystal's structure and ground state.", "Nearly all the compounds of Am from which the hull is built are copies of like elements' compounds, so a missing competing phase is likelier than usual.", "A partly filled 5f shell has several states in r²SCAN, and a calculation can end in one that is up to 0.1 eV per atom above the lowest, with another gap and another ranking of the magnetic orders. In our tests, r²SCAN's volumes for metals with moments on americium ran from 4 to 15% too large. In our tests against measurement, r²SCAN bound trivalent americium too weakly, by about 0.8 eV for each Am atom, and tetravalent by 0.4. So it can make americium divalent where it really isn't.", "The ground state's moments on americium are the spins alone, without the orbital moments that spin–orbit coupling brings. In trivalent americium, the usual kind, the orbital moment cancels the spin, so americium may really have no moment.", "DFT can miss strong correlation in the 5f bands of americium, so the real states at the Fermi level may be quite different.", "r²SCAN can give a metal moments that are too large, or that the real one lacks, and can choose the wrong order."], "caution": "Some of these results are doubtful; see the notes after them.", "values": {"sites": {"Y": {"Vzz_1e21_V_per_m2": -0.18, "asymmetry": 0.47}, "Am1": {"Vzz_1e21_V_per_m2": null}, "Am2": {"Vzz_1e21_V_per_m2": null}, "Am3": {"Vzz_1e21_V_per_m2": null}, "N1": {"Vzz_1e21_V_per_m2": 0.41, "asymmetry": 0.12, "Vzz_axis": "along its bonds to Am and Y", "isotope": "14N", "quadrupole_coupling_size_MHz": 0.203, "highest_NQR_line_MHz": 0.158}, "N2": {"Vzz_1e21_V_per_m2": 0.43, "asymmetry": 0.07, "Vzz_axis": "along its bonds to Am and Y", "isotope": "14N", "quadrupole_coupling_size_MHz": 0.214, "highest_NQR_line_MHz": 0.164}}}, "structure": {"cell": {"a": 6.103, "b": 10.567, "c": 6.101, "beta": 109.46}, "sites": [["Y", "2a", 0, 0, 0], ["Am", "2d", 0, 0.5, 0.5], ["Am", "4g", 0, 0.3333, 0], ["Am", "4h", 0, 0.1669, 0.5], ["N", "4i", 0.2478, 0, 0.749], ["N", "8j", 0.2487, 0.1663, 0.2483]], "relaxed_in": "r²SCAN", "starting_structure": "a guess, made by putting other elements into another crystal's structure, with its cell estimated from like compounds, by learned potentials and a fit to DFT's volumes"}, "ground_state": {"method": "r²SCAN", "program": "dft", "energy_above_hull_meV_per_atom": 12, "magnetic_order": "ferromagnetic"}, "notes_on_the_results": {"notes": ["In 10²¹ V/m², Vzz comes out as −0.7 (asymmetry 0.06) at Am1, −1.34 (asymmetry 0.75) at Am2 and +0.58 (asymmetry 0.31) at Am3. That isn't given as a value, since the f shell may be partly filled, and this calculation can't be relied on for which of its orbitals are filled.", "By Löwdin's projections, N1's p orbital along the axis of Vzz holds 1.34 electrons, and the two across it 1.34 each on average; N2's p orbital along the axis of Vzz holds 1.34 electrons, and the two across it 1.34 each on average. These counts move charge from anions to cations, so they compare only between sites with like neighbours, and to about 0.03 electron. In our tests an imbalance of under 0.2 electron followed the gradient poorly.", "At Y, a coarser mesh of k-points may change the gradient by up to a quarter, or by 0.04 × 10²¹ V/m² where it is small.", "The remaining notes are on the crystal's structure and ground state.", "Spin–orbit coupling takes the ground state's density of states at the Fermi level from 0.82 to 1.10 per eV per atom. So large a change may come from a sharp peak, and is then unreliable."]}, "run_times": {"this_property": ["r²SCAN single point with electric field gradients, 2 runs (12 atoms, spin-polarised): 2.4 min (8×8×8 k-mesh) and 3.2 min (972 k-points) on 16 vCPUs (Intel Xeon).", "r²SCAN single point (12 atoms, 8×8×8 k-mesh, spin-polarised): 85 s on 16 vCPUs (Intel Xeon).", "Together these used 1.9 vCPU-hours."]}}